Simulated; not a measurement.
{"material": "amorphous Hf₀.₇Ta₀.₃O₂.₁₅ on 4H-SiC", "family": "amorphous insulators on GaN and silicon carbide", "design": {"channel": "4H-SiC", "host": "Hf", "guest": "Ta", "share": 0.3, "nitrogen": 0}, "what": "one periodic stack of amorphous Hf₀.₇Ta₀.₃O₂.₁₅ and 4H-SiC(0001), with two interfaces", "formula": "Hf19Ta8C120H24O70Si120", "method": "Quenched from the melt with the learned potential PET-MAD, and partly relaxed in r²SCAN with the channel's inner planes held. The barriers use this stack's line-up, HSE06 edges for the channel, and dielectric-dependent PBE0 edges for the vibrating glass. The channel is two mirrored halves, whose backs are capped with hydrogen and face each other across a gap.", "check_against_measurements": {"summary": "Barriers for holes were compared with 18 photoemission values from three groups, mostly of simple oxides on GaN. A change of insulator within one group's values was 0.63 eV off, against 1.03 eV for predicting no change, but among the metal oxides alone it was hardly better than predicting no change. Barriers for electrons failed the same check (1.6 eV off, no better than no change), and oxynitrides, the interface's own dipole and the other properties are unchecked.", "properties": {"barrier for holes": {"bar": "missed, with an error in a change of 0.63 eV, where 0.5 was allowed and predicting no change gives 1.03", "least_change_taken_as_resolved": "0.65 eV"}}, "failed": {"barrier for electrons": "an error in a change of 1.63 eV, against a bar of 0.50 and 1.60 for predicting no change"}}, "known_limit": "Against 12 measured cases on GaN and SiC, ten of this method's conduction edges were within about 0.8 eV, as often high as low. MgO's was about 3 eV too low, and that of an oxide of Al and Ti 1.5 eV too high. So a change in the barrier for electrons between insulators was no better than predicting none.", "caveats": ["By our own rule, a cell is partly crystallised if its cations' strongest Bragg peak is over half a perfect crystal's. Glassy ones have 0.15 to 0.4 of it, and some lie between.", "The hybrid's gaps of these glasses can miss those of real films by about 2 eV either way. Silica's is 9.9 eV against a measured 8.9 (Afanas'ev and Stesmans, 2000), and MgO's barriers on GaN are 2.3 eV for holes and 0.1 for electrons, against a measured 1.2 and 2.8 (Supardan and colleagues, 2019)."], "against_photoemission": "This very pair wasn't compared. In the check's HfO₂ on 4H-SiC, the insulator's conduction edge over the channel's valence edge is 0.23 eV above one group's measured value, and the barrier for holes is 0.57 eV above one group's measured value. This design may miss by another amount.", "quench_ps": 13.8, "partly_crystallised": false, "strongest_bragg_peak_of_the_cations": 0.322, "barriers_ev": {"electrons": 0.514, "holes": 2.115}, "r2scan_gap_at_one_k_point_ev": 2.099, "largest_force_left_ev_angstrom": 0.11, "structure_from_learned_potential": {"lattice_angstrom": [[9.228, 5.328, 0.0], [-9.228, 5.328, 0.0], [0.0, 0.0, 43.545]], "sites_fractional": [["Si", 0.999, 0.4997, 0.6293], ["Si", 0.169, 0.836, 0.6283], ["Si", 0.0051, 0.0041, 0.6291], ["Si", 0.1726, 0.3373, 0.6312], ["Si", 0.3361, 0.672, 0.6303], ["Si", 0.3358, 0.1663, 0.63], ["Si", 0.5038, 0.5006, 0.6294], ["Si", 0.672, 0.839, 0.6298], ["Si", 0.5007, 0.9979, 0.6299], ["Si", 0.6706, 0.3353, 0.63], ["Si", 0.8342, 0.6687, 0.6283], ["Si", 0.8377, 0.172, 0.628], ["C", 0.1663, 0.6667, 0.6153], ["C", 0.3359, 0.0007, 0.6147], ["C", 0.1712, 0.1707, 0.6154], ["C", 0.3367, 0.5036, 0.6162], ["C", 0.5033, 0.8346, 0.6148], ["C", 0.5033, 0.3329, 0.6153], ["C", 0.6682, 0.6697, 0.6151], ["C", 0.8384, 0.0051, 0.6147], ["C", 0.6679, 0.1678, 0.6157], ["C", 0.8339, 0.5004, 0.6145], ["C", 0.0021, 0.8362, 0.6145], ["C", 0.0054, 0.3372, 0.6153], ["Si", 0.1664, 0.6664, 0.5717], ["Si", 0.3338, 0.0002, 0.5716], ["Si", 0.1675, 0.1677, 0.5719], ["Si", 0.3337, 0.5006, 0.5722], ["Si", 0.5005, 0.8333, 0.5717], ["Si", 0.5006, 0.3329, 0.5718], ["Si", 0.6665, 0.6672, 0.5717], ["Si", 0.8342, 0.0008, 0.5715], ["Si", 0.6663, 0.1667, 0.5718], ["Si", 0.8331, 0.4997, 0.5714], ["Si", 0.0004, 0.834, 0.5714], ["Si", 0.0015, 0.3341, 0.5717], ["C", 0.1667, 0.5, 0.5572], ["C", 0.3333, 0.8333, 0.5572], ["C", 0.1667, 1.0, 0.5572], ["C", 0.3333, 0.3333, 0.5572], ["C", 0.5, 0.6667, 0.5572], ["C", 0.5, 0.1667, 0.5572], ["C", 0.6667, 0.5, 0.5572], ["C", 0.8333, 0.8333, 0.5572], ["C", 0.6667, 1.0, 0.5572], ["C", 0.8333, 0.3333, 0.5572], ["C", 0.0, 0.6667, 0.5572], ["C", 0.0, 0.1667, 0.5572], ["Si", 0.1667, 0.5, 0.5137], ["Si", 0.3333, 0.8333, 0.5137], ["Si", 0.1667, 1.0, 0.5137], ["Si", 0.3333, 0.3333, 0.5137], ["Si", 0.5, 0.6667, 0.5137], ["Si", 0.5, 0.1667, 0.5137], ["Si", 0.6667, 0.5, 0.5137], ["Si", 0.8333, 0.8333, 0.5137], ["Si", 0.6667, 1.0, 0.5137], ["Si", 0.8333, 0.3333, 0.5137], ["Si", 0.0, 0.6667, 0.5137], ["Si", 0.0, 0.1667, 0.5137], ["C", 0.1667, 0.6667, 0.4992], ["C", 0.3333, 0.0, 0.4992], ["C", 0.1667, 0.1667, 0.4992], ["C", 0.3333, 0.5, 0.4992], ["C", 0.5, 0.8333, 0.4992], ["C", 0.5, 0.3333, 0.4992], ["C", 0.6667, 0.6667, 0.4992], ["C", 0.8333, 0.0, 0.4992], ["C", 0.6667, 0.1667, 0.4992], ["C", 0.8333, 0.5, 0.4992], ["C", 0.0, 0.8333, 0.4992], ["C", 0.0, 0.3333, 0.4992], ["Si", 0.1667, 0.6667, 0.4559], ["Si", 0.3333, 0.0, 0.4559], ["Si", 0.1667, 0.1667, 0.4559], ["Si", 0.3333, 0.5, 0.4559], ["Si", 0.5, 0.8333, 0.4559], ["Si", 0.5, 0.3333, 0.4559], ["Si", 0.6667, 0.6667, 0.4559], ["Si", 0.8333, 0.0, 0.4559], ["Si", 0.6667, 0.1667, 0.4559], ["Si", 0.8333, 0.5, 0.4559], ["Si", 0.0, 0.8333, 0.4559], ["Si", 0.0, 0.3333, 0.4559], ["C", 1.0, 0.5, 0.4415], ["C", 0.1667, 0.8333, 0.4415], ["C", 0.0, 0.0, 0.4415], ["C", 0.1667, 0.3333, 0.4415], ["C", 0.3333, 0.6667, 0.4415], ["C", 0.3333, 0.1667, 0.4415], ["C", 0.5, 0.5, 0.4415], ["C", 0.6667, 0.8333, 0.4415], ["C", 0.5, 1.0, 0.4415], ["C", 0.6667, 0.3333, 0.4415], ["C", 0.8333, 0.6667, 0.4415], ["C", 0.8333, 0.1667, 0.4415], ["Si", 1.0, 0.5, 0.398], ["Si", 0.1667, 0.8333, 0.398], ["Si", 0.0, 0.0, 0.398], ["Si", 0.1667, 0.3333, 0.398], ["Si", 0.3333, 0.6667, 0.398], ["Si", 0.3333, 0.1667, 0.398], ["Si", 0.5, 0.5, 0.398], ["Si", 0.6667, 0.8333, 0.398], ["Si", 0.5, 1.0, 0.398], ["Si", 0.6667, 0.3333, 0.398], ["Si", 0.8333, 0.6667, 0.398], ["Si", 0.8333, 0.1667, 0.398], ["C", 0.1667, 0.6667, 0.3836], ["C", 0.3333, 0.0, 0.3836], ["C", 0.1667, 0.1667, 0.3836], ["C", 0.3333, 0.5, 0.3836], ["C", 0.5, 0.8333, 0.3836], ["C", 0.5, 0.3333, 0.3836], ["C", 0.6667, 0.6667, 0.3836], ["C", 0.8333, 0.0, 0.3836], ["C", 0.6667, 0.1667, 0.3836], ["C", 0.8333, 0.5, 0.3836], ["C", 0.0, 0.8333, 0.3836], ["C", 0.0, 0.3333, 0.3836], ["H", 0.1667, 0.6667, 0.359], ["H", 0.3333, 0.0, 0.359], ["H", 0.1667, 0.1667, 0.359], ["H", 0.3333, 0.5, 0.359], ["H", 0.5, 0.8333, 0.359], ["H", 0.5, 0.3333, 0.359], ["H", 0.6667, 0.6667, 0.359], ["H", 0.8333, 0.0, 0.359], ["H", 0.6667, 0.1667, 0.359], ["H", 0.8333, 0.5, 0.359], ["H", 0.0, 0.8333, 0.359], ["H", 0.0, 0.3333, 0.359], ["Si", 0.9996, 0.5055, 0.9993], ["Si", 0.1632, 0.834, 0.0008], ["Si", 0.998, 0.0046, 0.0], ["Si", 0.1714, 0.3412, 0.9987], ["Si", 0.3333, 0.675, 0.9992], ["Si", 0.3279, 0.1664, 0.9987], ["Si", 0.4972, 0.5021, 0.0], ["Si", 0.6662, 0.838, 0.9987], ["Si", 0.5026, 0.0033, 0.0004], ["Si", 0.6626, 0.3316, 0.0008], ["Si", 0.83, 0.6653, 0.9996], ["Si", 0.8333, 0.1682, 0.999], ["C", 0.1653, 0.6694, 0.0147], ["C", 0.3325, 0.0011, 0.0135], ["C", 0.1658, 0.1712, 0.0142], ["C", 0.3346, 0.5072, 0.0139], ["C", 0.5007, 0.8369, 0.0146], ["C", 0.4958, 0.3335, 0.014], ["C", 0.6656, 0.6688, 0.0132], ["C", 0.832, 0.0021, 0.0145], ["C", 0.6671, 0.1686, 0.0146], ["C", 0.8307, 0.5, 0.0144], ["C", 0.9965, 0.8339, 0.0138], ["C", 0.0011, 0.3373, 0.0124], ["Si", 0.1666, 0.6671, 0.0579], ["Si", 0.3333, 0.0002, 0.0575], ["Si", 0.1667, 0.1679, 0.0575], ["Si", 0.3336, 0.5014, 0.0575], ["Si", 0.5003, 0.8339, 0.0577], ["Si", 0.4988, 0.3331, 0.0576], ["Si", 0.6666, 0.6672, 0.0573], ["Si", 0.833, 0.0004, 0.0576], ["Si", 0.6668, 0.1667, 0.0579], ["Si", 0.833, 0.5, 0.0578], ["Si", 0.9991, 0.8331, 0.0576], ["Si", 0.0003, 0.3339, 0.0569], ["C", 0.1667, 0.5, 0.0722], ["C", 0.3333, 0.8333, 0.0722], ["C", 0.1667, 1.0, 0.0722], ["C", 0.3333, 0.3333, 0.0722], ["C", 0.5, 0.6667, 0.0722], ["C", 0.5, 0.1667, 0.0722], ["C", 0.6667, 0.5, 0.0722], ["C", 0.8333, 0.8333, 0.0722], ["C", 0.6667, 1.0, 0.0722], ["C", 0.8333, 0.3333, 0.0722], ["C", 0.0, 0.6667, 0.0722], ["C", 0.0, 0.1667, 0.0722], ["Si", 0.1667, 0.5, 0.1156], ["Si", 0.3333, 0.8333, 0.1156], ["Si", 0.1667, 1.0, 0.1156], ["Si", 0.3333, 0.3333, 0.1156], ["Si", 0.5, 0.6667, 0.1156], ["Si", 0.5, 0.1667, 0.1156], ["Si", 0.6667, 0.5, 0.1156], ["Si", 0.8333, 0.8333, 0.1156], ["Si", 0.6667, 1.0, 0.1156], ["Si", 0.8333, 0.3333, 0.1156], ["Si", 0.0, 0.6667, 0.1156], ["Si", 0.0, 0.1667, 0.1156], ["C", 0.1667, 0.6667, 0.1301], ["C", 0.3333, 0.0, 0.1301], ["C", 0.1667, 0.1667, 0.1301], ["C", 0.3333, 0.5, 0.1301], ["C", 0.5, 0.8333, 0.1301], ["C", 0.5, 0.3333, 0.1301], ["C", 0.6667, 0.6667, 0.1301], ["C", 0.8333, 0.0, 0.1301], ["C", 0.6667, 0.1667, 0.1301], ["C", 0.8333, 0.5, 0.1301], ["C", 0.0, 0.8333, 0.1301], ["C", 0.0, 0.3333, 0.1301], ["Si", 0.1667, 0.6667, 0.1735], ["Si", 0.3333, 0.0, 0.1735], ["Si", 0.1667, 0.1667, 0.1735], ["Si", 0.3333, 0.5, 0.1735], ["Si", 0.5, 0.8333, 0.1735], ["Si", 0.5, 0.3333, 0.1735], ["Si", 0.6667, 0.6667, 0.1735], ["Si", 0.8333, 0.0, 0.1735], ["Si", 0.6667, 0.1667, 0.1735], ["Si", 0.8333, 0.5, 0.1735], ["Si", 0.0, 0.8333, 0.1735], ["Si", 0.0, 0.3333, 0.1735], ["C", 1.0, 0.5, 0.1878], ["C", 0.1667, 0.8333, 0.1878], ["C", 0.0, 0.0, 0.1878], ["C", 0.1667, 0.3333, 0.1878], ["C", 0.3333, 0.6667, 0.1878], ["C", 0.3333, 0.1667, 0.1878], ["C", 0.5, 0.5, 0.1878], ["C", 0.6667, 0.8333, 0.1878], ["C", 0.5, 1.0, 0.1878], ["C", 0.6667, 0.3333, 0.1878], ["C", 0.8333, 0.6667, 0.1878], ["C", 0.8333, 0.1667, 0.1878], ["Si", 1.0, 0.5, 0.2313], ["Si", 0.1667, 0.8333, 0.2313], ["Si", 0.0, 0.0, 0.2313], ["Si", 0.1667, 0.3333, 0.2313], ["Si", 0.3333, 0.6667, 0.2313], ["Si", 0.3333, 0.1667, 0.2313], ["Si", 0.5, 0.5, 0.2313], ["Si", 0.6667, 0.8333, 0.2313], ["Si", 0.5, 1.0, 0.2313], ["Si", 0.6667, 0.3333, 0.2313], ["Si", 0.8333, 0.6667, 0.2313], ["Si", 0.8333, 0.1667, 0.2313], ["C", 0.1667, 0.6667, 0.2458], ["C", 0.3333, 0.0, 0.2458], ["C", 0.1667, 0.1667, 0.2458], ["C", 0.3333, 0.5, 0.2458], ["C", 0.5, 0.8333, 0.2458], ["C", 0.5, 0.3333, 0.2458], ["C", 0.6667, 0.6667, 0.2458], ["C", 0.8333, 0.0, 0.2458], ["C", 0.6667, 0.1667, 0.2458], ["C", 0.8333, 0.5, 0.2458], ["C", 0.0, 0.8333, 0.2458], ["C", 0.0, 0.3333, 0.2458], ["H", 0.1667, 0.6667, 0.2703], ["H", 0.3333, 0.0, 0.2703], ["H", 0.1667, 0.1667, 0.2703], ["H", 0.3333, 0.5, 0.2703], ["H", 0.5, 0.8333, 0.2703], ["H", 0.5, 0.3333, 0.2703], ["H", 0.6667, 0.6667, 0.2703], ["H", 0.8333, 0.0, 0.2703], ["H", 0.6667, 0.1667, 0.2703], ["H", 0.8333, 0.5, 0.2703], ["H", 0.0, 0.8333, 0.2703], ["H", 0.0, 0.3333, 0.2703], ["Ta", 0.3291, 0.4123, 0.9262], ["O", 0.0275, 0.7558, 0.7755], ["O", 0.889, 0.5114, 0.7222], ["O", 0.7138, 0.3818, 0.7926], ["Ta", 0.2185, 0.3738, 0.7133], ["O", 0.4747, 0.8606, 0.9039], ["Hf", 0.342, 0.8592, 0.9351], ["O", 0.2467, 0.3531, 0.8183], ["O", 0.6496, 0.3262, 0.9631], ["Hf", 0.622, 0.7233, 0.8175], ["O", 0.2424, 0.708, 0.7832], ["O", 0.4387, 0.2218, 0.851], ["O", 0.6414, 0.2724, 0.7258], ["O", 0.4342, 0.6929, 0.8381], ["O", 0.9359, 0.2261, 0.8637], ["O", 0.757, 0.1691, 0.7761], ["O", 0.7831, 0.8774, 0.7295], ["Hf", 0.9975, 0.6871, 0.6927], ["O", 0.4554, 0.2802, 0.7895], ["Hf", 0.9484, 0.8938, 0.7595], ["O", 0.3124, 0.5409, 0.9006], ["O", 0.1761, 0.6993, 0.7189], ["O", 0.7299, 0.3555, 0.8506], ["O", 0.8107, 0.16, 0.7204], ["Hf", 0.0623, 0.5987, 0.7575], ["O", 0.1805, 0.3449, 0.669], ["O", 0.6177, 0.5505, 0.8344], ["O", 0.189, 0.0297, 0.758], ["Hf", 0.8412, 0.3337, 0.8822], ["O", 0.0029, 0.01, 0.963], ["O", 0.5113, 0.4866, 0.6662], ["O", 0.7041, 0.1772, 0.9049], ["O", 0.4989, 0.498, 0.9614], ["O", 0.1644, 0.6965, 0.9077], ["O", 0.3377, 0.2755, 0.7169], ["O", 0.5068, 0.8358, 0.7243], ["Hf", 0.5751, 0.6968, 0.7422], ["Hf", 0.1453, 0.0392, 0.9308], ["O", 0.493, 0.9824, 0.6671], ["Hf", 0.2696, 0.0328, 0.8615], ["O", 0.0022, 0.5329, 0.9623], ["Hf", 0.2363, 0.2071, 0.7887], ["Ta", 0.6137, 0.2118, 0.7685], ["O", 0.7741, 0.9077, 0.8392], ["O", 0.285, 0.8708, 0.8422], ["O", 0.0749, 0.0229, 0.8711], ["O", 0.664, 0.8504, 0.9616], ["O", 0.4984, 0.4191, 0.9074], ["Hf", 0.9618, 0.2302, 0.7591], ["Hf", 0.2477, 0.9012, 0.7929], ["O", 0.1673, 0.8349, 0.6664], ["Ta", 0.5858, 0.3663, 0.8266], ["O", 0.3319, 0.6997, 0.9623], ["Hf", 0.3093, 0.6959, 0.872], ["Hf", 0.2512, 0.5355, 0.8084], ["Hf", 0.6569, 0.4715, 0.9363], ["O", 0.8441, 0.1877, 0.6662], ["Hf", 0.8499, 0.0138, 0.6942], ["O", 0.6949, 0.8638, 0.6666], ["O", 0.3105, 0.1533, 0.9614], ["O", 0.2021, 0.2302, 0.9102], ["O", 0.842, 0.5066, 0.9091], ["O", 0.8203, 0.1578, 0.9618], ["O", 0.2921, 0.9965, 0.907], ["O", 0.0101, 0.0103, 0.667], ["O", 0.0404, 0.4292, 0.7823], ["O", 0.9892, 0.0813, 0.782], ["Ta", 0.8377, 0.3294, 0.6991], ["O", 0.9782, 0.4908, 0.6675], ["O", 0.6837, 0.3381, 0.6692], ["O", 0.4524, 0.0334, 0.7801], ["O", 0.196, 0.0337, 0.817], ["O", 0.3721, 0.552, 0.7195], ["O", 0.1532, 0.5541, 0.8457], ["O", 0.7476, 0.7629, 0.7802], ["O", 0.5096, 0.0045, 0.9617], ["Ta", 0.9085, 0.0388, 0.8671], ["O", 0.8175, 0.9796, 0.9038], ["O", 0.1565, 0.8341, 0.9618], ["O", 0.3344, 0.6917, 0.6672], ["O", 0.0461, 0.1336, 0.7194], ["O", 0.4664, 0.6355, 0.7829], ["O", 0.8218, 0.6462, 0.9608], ["O", 0.8412, 0.6658, 0.6654], ["O", 0.2005, 0.3675, 0.9615], ["Hf", 0.6847, 0.009, 0.9328], ["O", 0.3343, 0.1601, 0.6672], ["O", 0.0138, 0.8526, 0.7169], ["Ta", 0.0007, 0.6685, 0.9314], ["Ta", 0.3732, 0.8414, 0.6988], ["O", 0.6228, 0.5494, 0.7266], ["O", 0.0389, 0.3892, 0.7206], ["O", 0.3418, 0.989, 0.7148], ["Hf", 0.2007, 0.0532, 0.7055], ["Hf", 0.5427, 0.3839, 0.7001], ["O", 0.9962, 0.8269, 0.9164], ["O", 0.1958, 0.3343, 0.7585]]}, "structure_after_r2scan": {"lattice_angstrom": [[9.228, 5.328, 0.0], [-9.228, 5.328, 0.0], [0.0, 0.0, 43.545]], "sites_fractional": [["Si", 0.9965, 0.4956, 0.6293], ["Si", 0.1667, 0.8329, 0.6287], ["Si", 0.0028, 0.0004, 0.6293], ["Si", 0.1699, 0.3339, 0.6314], ["Si", 0.3338, 0.668, 0.6301], ["Si", 0.3348, 0.1639, 0.6303], ["Si", 0.5018, 0.4976, 0.6297], ["Si", 0.6691, 0.8346, 0.6296], ["Si", 0.4987, 0.9944, 0.6302], ["Si", 0.6686, 0.3319, 0.6295], ["Si", 0.8323, 0.6651, 0.6283], ["Si", 0.8352, 0.1683, 0.6281], ["C", 0.1644, 0.6639, 0.6156], ["C", 0.334, 0.9982, 0.6152], ["C", 0.1695, 0.1678, 0.6159], ["C", 0.3346, 0.5003, 0.6165], ["C", 0.5012, 0.8315, 0.6149], ["C", 0.5015, 0.3305, 0.6154], ["C", 0.6664, 0.6663, 0.6152], ["C", 0.8363, 0.0017, 0.6149], ["C", 0.6658, 0.1643, 0.6157], ["C", 0.8325, 0.4976, 0.6145], ["C", 0.0004, 0.8332, 0.6147], ["C", 0.0033, 0.3337, 0.6155], ["Si", 0.1659, 0.6659, 0.5718], ["Si", 0.3334, 0.9997, 0.5718], ["Si", 0.1673, 0.1672, 0.5721], ["Si", 0.3335, 0.5001, 0.5723], ["Si", 0.5001, 0.8328, 0.5718], ["Si", 0.5003, 0.3325, 0.5718], ["Si", 0.6662, 0.6666, 0.5718], ["Si", 0.834, 0.0004, 0.5716], ["Si", 0.6659, 0.1659, 0.5718], ["Si", 0.8329, 0.4993, 0.5714], ["Si", 0.0002, 0.8336, 0.5715], ["Si", 0.0012, 0.3336, 0.5717], ["C", 0.1667, 0.5, 0.5572], ["C", 0.3333, 0.8333, 0.5572], ["C", 0.1667, 1.0, 0.5572], ["C", 0.3333, 0.3333, 0.5572], ["C", 0.5, 0.6667, 0.5572], ["C", 0.5, 0.1667, 0.5572], ["C", 0.6667, 0.5, 0.5572], ["C", 0.8333, 0.8333, 0.5572], ["C", 0.6667, 1.0, 0.5572], ["C", 0.8333, 0.3333, 0.5572], ["C", 0.0, 0.6667, 0.5572], ["C", 0.0, 0.1667, 0.5572], ["Si", 0.1667, 0.5, 0.5137], ["Si", 0.3333, 0.8333, 0.5137], ["Si", 0.1667, 1.0, 0.5137], ["Si", 0.3333, 0.3333, 0.5137], ["Si", 0.5, 0.6667, 0.5137], ["Si", 0.5, 0.1667, 0.5137], ["Si", 0.6667, 0.5, 0.5137], ["Si", 0.8333, 0.8333, 0.5137], ["Si", 0.6667, 1.0, 0.5137], ["Si", 0.8333, 0.3333, 0.5137], ["Si", 0.0, 0.6667, 0.5137], ["Si", 0.0, 0.1667, 0.5137], ["C", 0.1667, 0.6667, 0.4992], ["C", 0.3333, 0.0, 0.4992], ["C", 0.1667, 0.1667, 0.4992], ["C", 0.3333, 0.5, 0.4992], ["C", 0.5, 0.8333, 0.4992], ["C", 0.5, 0.3333, 0.4992], ["C", 0.6667, 0.6667, 0.4992], ["C", 0.8333, 0.0, 0.4992], ["C", 0.6667, 0.1667, 0.4992], ["C", 0.8333, 0.5, 0.4992], ["C", 0.0, 0.8333, 0.4992], ["C", 0.0, 0.3333, 0.4992], ["Si", 0.1667, 0.6667, 0.4559], ["Si", 0.3333, 0.0, 0.4559], ["Si", 0.1667, 0.1667, 0.4559], ["Si", 0.3333, 0.5, 0.4559], ["Si", 0.5, 0.8333, 0.4559], ["Si", 0.5, 0.3333, 0.4559], ["Si", 0.6667, 0.6667, 0.4559], ["Si", 0.8333, 0.0, 0.4559], ["Si", 0.6667, 0.1667, 0.4559], ["Si", 0.8333, 0.5, 0.4559], ["Si", 0.0, 0.8333, 0.4559], ["Si", 0.0, 0.3333, 0.4559], ["C", 1.0, 0.5, 0.4415], ["C", 0.1667, 0.8333, 0.4415], ["C", 0.0, 0.0, 0.4415], ["C", 0.1667, 0.3333, 0.4415], ["C", 0.3333, 0.6667, 0.4415], ["C", 0.3333, 0.1667, 0.4415], ["C", 0.5, 0.5, 0.4415], ["C", 0.6667, 0.8333, 0.4415], ["C", 0.5, 1.0, 0.4415], ["C", 0.6667, 0.3333, 0.4415], ["C", 0.8333, 0.6667, 0.4415], ["C", 0.8333, 0.1667, 0.4415], ["Si", 1.0, 0.5, 0.398], ["Si", 0.1667, 0.8333, 0.398], ["Si", 0.0, 0.0, 0.398], ["Si", 0.1667, 0.3333, 0.398], ["Si", 0.3333, 0.6667, 0.398], ["Si", 0.3333, 0.1667, 0.398], ["Si", 0.5, 0.5, 0.398], ["Si", 0.6667, 0.8333, 0.398], ["Si", 0.5, 1.0, 0.398], ["Si", 0.6667, 0.3333, 0.398], ["Si", 0.8333, 0.6667, 0.398], ["Si", 0.8333, 0.1667, 0.398], ["C", 0.1667, 0.6667, 0.3836], ["C", 0.3333, 0.0, 0.3836], ["C", 0.1667, 0.1667, 0.3836], ["C", 0.3333, 0.5, 0.3836], ["C", 0.5, 0.8333, 0.3836], ["C", 0.5, 0.3333, 0.3836], ["C", 0.6667, 0.6667, 0.3836], ["C", 0.8333, 0.0, 0.3836], ["C", 0.6667, 0.1667, 0.3836], ["C", 0.8333, 0.5, 0.3836], ["C", 0.0, 0.8333, 0.3836], ["C", 0.0, 0.3333, 0.3836], ["H", 0.1667, 0.6667, 0.359], ["H", 0.3333, 0.0, 0.359], ["H", 0.1667, 0.1667, 0.359], ["H", 0.3333, 0.5, 0.359], ["H", 0.5, 0.8333, 0.359], ["H", 0.5, 0.3333, 0.359], ["H", 0.6667, 0.6667, 0.359], ["H", 0.8333, 0.0, 0.359], ["H", 0.6667, 0.1667, 0.359], ["H", 0.8333, 0.5, 0.359], ["H", 0.0, 0.8333, 0.359], ["H", 0.0, 0.3333, 0.359], ["Si", 0.9993, 0.5031, 1.0], ["Si", 0.1632, 0.8318, 0.0006], ["Si", 0.9973, 0.0016, 0.0004], ["Si", 0.1703, 0.3378, 0.9992], ["Si", 0.3327, 0.6723, 0.9995], ["Si", 0.3275, 0.1645, 0.9988], ["Si", 0.4972, 0.4996, 0.9998], ["Si", 0.6658, 0.8359, 0.9989], ["Si", 0.5021, 0.0009, 0.0], ["Si", 0.6626, 0.3296, 0.0011], ["Si", 0.8292, 0.6623, 0.9995], ["Si", 0.8333, 0.166, 0.9996], ["C", 0.1651, 0.6677, 0.0149], ["C", 0.3326, 0.9996, 0.0132], ["C", 0.1653, 0.1685, 0.0144], ["C", 0.3344, 0.5048, 0.0138], ["C", 0.5003, 0.835, 0.0146], ["C", 0.4957, 0.3315, 0.014], ["C", 0.6652, 0.6669, 0.013], ["C", 0.8319, 0.0001, 0.0147], ["C", 0.6665, 0.1663, 0.0145], ["C", 0.8303, 0.4979, 0.0146], ["C", 0.9963, 0.8314, 0.0137], ["C", 0.0007, 0.3352, 0.0127], ["Si", 0.1665, 0.6669, 0.0579], ["Si", 0.3333, 0.9998, 0.0574], ["Si", 0.1665, 0.1674, 0.0575], ["Si", 0.3338, 0.5011, 0.0574], ["Si", 0.5002, 0.8337, 0.0576], ["Si", 0.4986, 0.3327, 0.0575], ["Si", 0.6664, 0.6668, 0.0572], ["Si", 0.8329, 1.0, 0.0577], ["Si", 0.6666, 0.1661, 0.0578], ["Si", 0.8328, 0.4996, 0.0578], ["Si", 0.9989, 0.8324, 0.0575], ["Si", 0.0002, 0.3335, 0.0571], ["C", 0.1667, 0.5, 0.0722], ["C", 0.3333, 0.8333, 0.0722], ["C", 0.1667, 1.0, 0.0722], ["C", 0.3333, 0.3333, 0.0722], ["C", 0.5, 0.6667, 0.0722], ["C", 0.5, 0.1667, 0.0722], ["C", 0.6667, 0.5, 0.0722], ["C", 0.8333, 0.8333, 0.0722], ["C", 0.6667, 1.0, 0.0722], ["C", 0.8333, 0.3333, 0.0722], ["C", 0.0, 0.6667, 0.0722], ["C", 0.0, 0.1667, 0.0722], ["Si", 0.1667, 0.5, 0.1156], ["Si", 0.3333, 0.8333, 0.1156], ["Si", 0.1667, 1.0, 0.1156], ["Si", 0.3333, 0.3333, 0.1156], ["Si", 0.5, 0.6667, 0.1156], ["Si", 0.5, 0.1667, 0.1156], ["Si", 0.6667, 0.5, 0.1156], ["Si", 0.8333, 0.8333, 0.1156], ["Si", 0.6667, 1.0, 0.1156], ["Si", 0.8333, 0.3333, 0.1156], ["Si", 0.0, 0.6667, 0.1156], ["Si", 0.0, 0.1667, 0.1156], ["C", 0.1667, 0.6667, 0.1301], ["C", 0.3333, 0.0, 0.1301], ["C", 0.1667, 0.1667, 0.1301], ["C", 0.3333, 0.5, 0.1301], ["C", 0.5, 0.8333, 0.1301], ["C", 0.5, 0.3333, 0.1301], ["C", 0.6667, 0.6667, 0.1301], ["C", 0.8333, 0.0, 0.1301], ["C", 0.6667, 0.1667, 0.1301], ["C", 0.8333, 0.5, 0.1301], ["C", 0.0, 0.8333, 0.1301], ["C", 0.0, 0.3333, 0.1301], ["Si", 0.1667, 0.6667, 0.1735], ["Si", 0.3333, 0.0, 0.1735], ["Si", 0.1667, 0.1667, 0.1735], ["Si", 0.3333, 0.5, 0.1735], ["Si", 0.5, 0.8333, 0.1735], ["Si", 0.5, 0.3333, 0.1735], ["Si", 0.6667, 0.6667, 0.1735], ["Si", 0.8333, 0.0, 0.1735], ["Si", 0.6667, 0.1667, 0.1735], ["Si", 0.8333, 0.5, 0.1735], ["Si", 0.0, 0.8333, 0.1735], ["Si", 0.0, 0.3333, 0.1735], ["C", 1.0, 0.5, 0.1878], ["C", 0.1667, 0.8333, 0.1878], ["C", 0.0, 0.0, 0.1878], ["C", 0.1667, 0.3333, 0.1878], ["C", 0.3333, 0.6667, 0.1878], ["C", 0.3333, 0.1667, 0.1878], ["C", 0.5, 0.5, 0.1878], ["C", 0.6667, 0.8333, 0.1878], ["C", 0.5, 1.0, 0.1878], ["C", 0.6667, 0.3333, 0.1878], ["C", 0.8333, 0.6667, 0.1878], ["C", 0.8333, 0.1667, 0.1878], ["Si", 1.0, 0.5, 0.2313], ["Si", 0.1667, 0.8333, 0.2313], ["Si", 0.0, 0.0, 0.2313], ["Si", 0.1667, 0.3333, 0.2313], ["Si", 0.3333, 0.6667, 0.2313], ["Si", 0.3333, 0.1667, 0.2313], ["Si", 0.5, 0.5, 0.2313], ["Si", 0.6667, 0.8333, 0.2313], ["Si", 0.5, 1.0, 0.2313], ["Si", 0.6667, 0.3333, 0.2313], ["Si", 0.8333, 0.6667, 0.2313], ["Si", 0.8333, 0.1667, 0.2313], ["C", 0.1667, 0.6667, 0.2458], ["C", 0.3333, 0.0, 0.2458], ["C", 0.1667, 0.1667, 0.2458], ["C", 0.3333, 0.5, 0.2458], ["C", 0.5, 0.8333, 0.2458], ["C", 0.5, 0.3333, 0.2458], ["C", 0.6667, 0.6667, 0.2458], ["C", 0.8333, 0.0, 0.2458], ["C", 0.6667, 0.1667, 0.2458], ["C", 0.8333, 0.5, 0.2458], ["C", 0.0, 0.8333, 0.2458], ["C", 0.0, 0.3333, 0.2458], ["H", 0.1667, 0.6667, 0.2703], ["H", 0.3333, 0.0, 0.2703], ["H", 0.1667, 0.1667, 0.2703], ["H", 0.3333, 0.5, 0.2703], ["H", 0.5, 0.8333, 0.2703], ["H", 0.5, 0.3333, 0.2703], ["H", 0.6667, 0.6667, 0.2703], ["H", 0.8333, 0.0, 0.2703], ["H", 0.6667, 0.1667, 0.2703], ["H", 0.8333, 0.5, 0.2703], ["H", 0.0, 0.8333, 0.2703], ["H", 0.0, 0.3333, 0.2703], ["Ta", 0.3232, 0.3919, 0.9269], ["O", 0.0204, 0.7335, 0.7742], ["O", 0.8792, 0.4999, 0.7221], ["O", 0.6997, 0.3472, 0.7922], ["Ta", 0.2057, 0.3589, 0.7139], ["O", 0.4664, 0.8453, 0.9026], ["Hf", 0.3422, 0.8516, 0.9346], ["O", 0.236, 0.3259, 0.8189], ["O", 0.6508, 0.3226, 0.9633], ["Hf", 0.6056, 0.6954, 0.8168], ["O", 0.227, 0.6753, 0.7843], ["O", 0.4305, 0.1919, 0.8499], ["O", 0.6323, 0.257, 0.7251], ["O", 0.4157, 0.6589, 0.8383], ["O", 0.9205, 0.2009, 0.8598], ["O", 0.7354, 0.1364, 0.7749], ["O", 0.7755, 0.8657, 0.7298], ["Hf", 0.9921, 0.6755, 0.6926], ["O", 0.4436, 0.2535, 0.7883], ["Hf", 0.9371, 0.872, 0.7593], ["O", 0.3092, 0.5243, 0.902], ["O", 0.1717, 0.6882, 0.719], ["O", 0.7252, 0.3436, 0.8507], ["O", 0.801, 0.1487, 0.7202], ["Hf", 0.0538, 0.5715, 0.7564], ["O", 0.1736, 0.3382, 0.6695], ["O", 0.6024, 0.523, 0.8333], ["O", 0.1737, 0.0145, 0.7561], ["Hf", 0.8515, 0.3292, 0.8794], ["O", 0.0009, 0.0038, 0.9633], ["O", 0.5062, 0.4811, 0.6666], ["O", 0.7203, 0.1792, 0.9046], ["O", 0.4988, 0.4906, 0.9612], ["O", 0.161, 0.6831, 0.9082], ["O", 0.3256, 0.2619, 0.7178], ["O", 0.4978, 0.8225, 0.7243], ["Hf", 0.5658, 0.6797, 0.7421], ["Hf", 0.141, 0.0259, 0.9317], ["O", 0.4902, 0.9771, 0.6675], ["Hf", 0.2553, 0.0089, 0.8608], ["O", 0.0023, 0.5279, 0.9628], ["Hf", 0.2257, 0.1846, 0.7875], ["Ta", 0.5933, 0.1817, 0.7672], ["O", 0.7544, 0.8762, 0.8398], ["O", 0.2677, 0.8425, 0.842], ["O", 0.0635, 0.0039, 0.8691], ["O", 0.6645, 0.8489, 0.9618], ["O", 0.4901, 0.3952, 0.9082], ["Hf", 0.9457, 0.2069, 0.7598], ["Hf", 0.2344, 0.8693, 0.794], ["O", 0.1631, 0.8303, 0.667], ["Ta", 0.5757, 0.3402, 0.826], ["O", 0.3308, 0.696, 0.9626], ["Hf", 0.3008, 0.6725, 0.8733], ["Hf", 0.2319, 0.504, 0.8101], ["Hf", 0.6556, 0.4623, 0.9357], ["O", 0.8394, 0.1801, 0.6664], ["Hf", 0.8408, 0.0026, 0.6941], ["O", 0.6883, 0.8547, 0.6667], ["O", 0.3094, 0.1524, 0.9613], ["O", 0.1892, 0.2128, 0.9105], ["O", 0.8411, 0.4976, 0.9088], ["O", 0.823, 0.1551, 0.9623], ["O", 0.2866, 0.985, 0.9065], ["O", 0.0056, 0.0038, 0.6673], ["O", 0.0199, 0.4017, 0.7839], ["O", 0.9755, 0.0587, 0.7822], ["Ta", 0.8267, 0.3181, 0.699], ["O", 0.9738, 0.483, 0.6678], ["O", 0.6786, 0.3301, 0.6689], ["O", 0.4349, 0.0024, 0.7802], ["O", 0.1863, 0.0096, 0.8156], ["O", 0.3591, 0.536, 0.7209], ["O", 0.1346, 0.5218, 0.8488], ["O", 0.7358, 0.7393, 0.7798], ["O", 0.5087, 0.9998, 0.9611], ["Ta", 0.8949, 0.016, 0.8655], ["O", 0.8157, 0.97, 0.9037], ["O", 0.1569, 0.831, 0.9616], ["O", 0.3299, 0.6839, 0.6673], ["O", 0.0353, 0.1254, 0.7194], ["O", 0.4549, 0.6145, 0.7824], ["O", 0.8196, 0.6384, 0.9609], ["O", 0.8388, 0.6597, 0.6655], ["O", 0.1973, 0.3579, 0.962], ["Hf", 0.6912, 0.0094, 0.9332], ["O", 0.3377, 0.1607, 0.6679], ["O", 0.0032, 0.8395, 0.7163], ["Ta", 0.997, 0.6569, 0.9315], ["Ta", 0.3676, 0.8319, 0.6985], ["O", 0.6065, 0.5285, 0.7266], ["O", 0.0286, 0.3803, 0.7226], ["O", 0.3355, 0.9797, 0.715], ["Hf", 0.1914, 0.0394, 0.7053], ["Hf", 0.5278, 0.3653, 0.6987], ["O", 0.9927, 0.816, 0.9164], ["O", 0.1817, 0.317, 0.7595]]}, "definitions": "The barrier for holes is the channel's valence edge less the insulator's, and that for electrons is the insulator's conduction edge less the channel's. By our own rule, the glass's valence edge passes over one filled level for every 20 anions, which in oxides usually puts it 0.2 to 0.7 eV under the highest, and with nitrogen can put it further. Its conduction edge passes over up to as many empty levels that are spread over fewer than ten atoms.", "run_times": ["r²SCAN and HSE06 on the channel's crystal (8 atoms): 8 s on 16 vCPUs (Intel Xeon).", "melt, quench and vibrations of the glass with PET-MAD, 6 runs (104 atoms): 1,465 to 3,469 s each on 4 vCPUs (AMD EPYC, Intel Xeon).", "r²SCAN relaxation of the glass in the DFT code, 6 runs (104 atoms): 164 to 480 s each on 16 vCPUs (AMD EPYC).", "levels of the glass in the DFT code, once with HSE06 and twice with dielectric-dependent PBE0, 6 runs (104 atoms): 425 to 805 s each on 16 vCPUs (AMD EPYC, Intel Xeon).", "melt and quench of the insulator on the channel with PET-MAD, 10 runs (265 atoms): 1,236 to 1,902 s each on 16 vCPUs (AMD EPYC).", "r²SCAN relaxation of the stack in the DFT code, 10 runs (361 atoms): 181 to 518 s each on 16 vCPUs (AMD EPYC)."]}